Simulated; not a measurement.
{"property": "core-level binding energies and their shifts (XPS)", "surface": "α-cristobalite SiO₂(101) with 4.9 single silanols per nm²", "species": "SiH3(NMe2) ((dimethylamino)silane), adsorbed whole. No atom of it is within bonding distance of the surface. It accepts 1 hydrogen bond.", "structure_from": "r²SCAN+rVV10 in our DFT code relaxed it, after a search with a learned potential. It's the lowest structure found in which the adsorbate stays whole, and its reactions, which may lead lower, weren't searched for. In that functional it lies at -0.72 eV from the clean slab and the free adsorbate.", "series": ["Core levels after adsorption of the dimethylaminosilanes on α-cristobalite SiO₂(101) with 4.9 single silanols per nm², changing the number of amino groups", "Core levels after adsorption of the monoaminosilanes on α-cristobalite SiO₂(101) with 4.9 single silanols per nm², changing the amino group", "Core levels after adsorption of SiH3(NMe2) on hydroxylated crystalline oxides, changing the oxide", "Core levels after adsorption of SiH3(NMe2) on hydroxylated SiO₂, changing its form and face", "Core levels after adsorption of SiH3(NMe2) on the metals, nitrides and oxides that meet in selective deposition, changing the surface", "Core levels after adsorption of SiH3(NMe2) on α-cristobalite SiO₂(101), changing how the surface is ended"], "slab": "The slab was cut from the bulk crystal, with two sheets of tetrahedra. Its lowest layers are held at the bulk's places, and their cut bonds are capped with H. Its top was annealed with the learned potential PET-MAD-S 1.6, and r²SCAN+rVV10 then chose among several forms. Here its cell has 64 O, 33 Si, 25 H, 2 C and N in all, on 1.63 nm², which makes 0.61 of the added species per nm².", "definition": "A binding energy is the energy that takes one electron out of that atom's core shell, with the other electrons relaxed and the nuclei held, as in the main line of an X-ray photoelectron spectrum (XPS). It counts from the clean face's vacuum level, with the substrate's own lines held where they are on the clean face, as spectra are aligned in practice. A measured spectrum counts from the sample's Fermi level, and so lies several eV lower, so it's the distances between the lines here, the substrate's included, that compare with one. A shift is this line less the other, so that a positive one is a higher binding energy. Its initial-state part is the change in the depth of the shell's Kohn–Sham level without a hole, and its final-state part is the rest, which is negative where the hole is better screened. Satellites, multiplets and vibrations are left out.", "method": "Plane-wave PAW DFT in VASP 6.6.1, in r²SCAN, HSE06 and PBEsol, all on that one structure, with a cutoff of 450 eV, real-space projectors, Gaussian smearing of 0.05 eV, the Γ point, and the Coulomb kernel cut off across the vacuum. The PAW files are O, Si_GW, H, C and N_GW. Each energy is the difference of two self-consistent total energies, with and without the hole (ΔSCF). The hole is spherical and has no spin, and the rest of the core is frozen. The runs have no spin. The electron leaves the slab. Our own classical correction turns the thin slab, with a hole in every cell, into a thick solid with one hole. It treats the hole as a charge in a layered dielectric (after Komsa and Pasquarello, Phys. Rev. Lett. 110, 095505, 2013), whose permittivity is the slab's own answer to a field in r²SCAN. With a hole the bands' fillings are held, with few or no empty bands, so VASP's warnings of too few bands and of their order are expected. The energy is minimised until a step gains under 3 meV, or for at most 16 steps (twice, if those still gain over 30), in PBEsol from the ground state's orbitals, and then in each other functional from the last one's. That aims at the state which grows out of the ground state, though where the hole pulls an empty level down, electrons can drift into it. Charges are Bader's, from critic2, and count the hole's own. They're only a rough guide to a shift, since a hole makes its atom's basin swell, and the border between two atoms of one element moves easily. So a species' gain of Bader electrons overstates what the hole draws from the slab, most of all where its atom is bonded to the surface. A bond here is a distance within about 0.4 Å of the sum of two covalent radii.", "scale": "The calculation gives only differences, so each functional is made to match one measured line of each element, which no shift depends on: Si 2p3/2 at 107.1 eV in SiH4 gas (our estimate from the 107.3 eV that Ozaki et al., 2016 give for Si 2p, which we take for the doublet's centre); N 1s at 405.52 eV in NH3 gas (as given by Jana and Herbert, 2023); C 1s at 290.84 eV in CH4 gas (as given by Wang and Chong, 2025); O 1s at 539.9 eV in H2O gas (as given by Ozaki et al., 2016).", "known_errors": "Our lab check was on OH, water and small molecules on oxides, half of them on TiO₂. r²SCAN missed 14 measured shifts between two lines of one element in one sample by 0.30 eV on average, or 11% of their mean size (HSE06 by 0.31 eV and PBEsol by 0.29 eV), and by 1.1 at most, and had the right sign in 14 of the 14 of 0.2 eV or more. It missed 4 distances between lines of unlike elements by 0.34 eV on average, or 0.16% (HSE06 by 0.26 eV and PBEsol by 0.53 eV), and by 0.5 at most. That met our own marks. It had no case like this one, with such a species on this sort of substrate, so these values' errors may be larger. On the molecules by which we chose the PAW files, r²SCAN's shifts differed on average from those of all-electron PySCF, whose whole core relaxes, by 0.18 eV for Si (7%; 6 molecules; 0.11 eV in the final-state part alone), 0.04 eV for N (1%; 8 molecules; 0.02 eV in the final-state part alone), 0.05 eV for C (1%; 10 molecules; 0.03 eV in the final-state part alone) and 0.03 eV for O (2%; 8 molecules; 0.05 eV in the final-state part alone). In tests on a few insulators and semiconductors, a line moved by 0.03 eV on average and 0.16 at most with the holes twice as far apart, at the same coverage (21 holes, in PBEsol); by 0.03 eV on average and 0.10 at most with a thicker slab (9 holes, in PBEsol); by 0.01 eV on average and 0.08 at most with a finer k-mesh (15 holes, in PBEsol); by 0.03 eV on average and 0.13 at most with a cutoff of 600 eV and exact projectors (9 holes, in r²SCAN). Between our thin slabs of one compound, the distance of the substrate's own lines from each other varies by up to about 0.4 eV (0.7 in SrTiO₃). No shift of a surface species from a free molecule was checked against measurements, and such a one also has the error of the face's vacuum level. The lines are for this coverage, and include the field of the species in the other cells. In three PBEsol tests outside metals, a quarter of the coverage moved a line by 0.14 to 0.37 eV, or 14 to 27% of the species' change to the vacuum level. A line also depends on its structure: bonds 0.02 Å shorter moved one molecule's Hf 4f by 0.22 eV.", "substrate": {"about": "Its own lines are of a hole on one atom near the clean slab's middle, which is only 4 Å under its outermost atoms, moved by their initial-state shifts to the mean of that element's atoms there.", "binding_energy_eV": {"Si 2p3/2": {"r²SCAN": 108.64, "HSE06": 108.69, "PBEsol": 108.4}, "O 1s": {"r²SCAN": 537.97, "HSE06": 537.95, "PBEsol": 537.94}}, "electronic_permittivity_in_the_slab's_middle_in_r²SCAN": 2.2, "change_of_the_vacuum_level_from_the_clean_face's_in_r²SCAN_eV": -0.42}, "lines": [{"line": "Si 2p3/2", "atom": "Si1", "which_is": "Si in SiH3(NMe2) (which has no bond to the surface), bonded to 3 H and N", "atoms_like_it_with_itself": 1, "bond_lengths_ang": {"H": [1.48, 1.48, 1.49], "N": [1.75]}, "height_over_the_clean_face's_outermost_heavy_atom_ang": 1.7, "binding_energy_eV": {"r²SCAN": 106.85, "HSE06": 106.86, "PBEsol": 106.77}, "shifts": [{"from": "the substrate's own line", "eV": {"r²SCAN": -1.8, "HSE06": -1.83, "PBEsol": -1.63}, "initial-state_part_in_r²SCAN_eV": -1.6, "final-state_part_in_r²SCAN_eV": -0.2}, {"from": "free SiH3(NMe2)'s Si bonded to 3 H and N", "eV": {"r²SCAN": 0.14, "HSE06": 0.13, "PBEsol": 0.09}, "initial-state_part_in_r²SCAN_eV": 0.83, "final-state_part_in_r²SCAN_eV": -0.69}], "in_r²SCAN": {"bader_charge_without_and_with_the_hole_e": [2.72, 2.07], "species'_gain_of_bader_electrons_with_the_hole": 0.06, "correction_for_the_hole's_images_already_included_eV": 2.26}}, {"line": "N 1s", "atom": "N2", "which_is": "N in SiH3(NMe2) (which has no bond to the surface), bonded to 2 C and Si", "atoms_like_it_with_itself": 1, "bond_lengths_ang": {"C": [1.47, 1.47], "Si": [1.75]}, "hydrogen_bonds": ["accepted from O, 1.67 Å from the H"], "height_over_the_clean_face's_outermost_heavy_atom_ang": 1.8, "binding_energy_eV": {"r²SCAN": 404.77, "HSE06": 404.81, "PBEsol": 404.92}, "shifts": [{"from": "free SiH3(NMe2)'s N bonded to 2 C and Si", "eV": {"r²SCAN": 0.43, "HSE06": 0.45, "PBEsol": 0.41}, "initial-state_part_in_r²SCAN_eV": 1.21, "final-state_part_in_r²SCAN_eV": -0.78}], "in_r²SCAN": {"bader_charge_without_and_with_the_hole_e": [-1.53, -1.33], "species'_gain_of_bader_electrons_with_the_hole": 0.1, "correction_for_the_hole's_images_already_included_eV": 2.27}}, {"line": "C 1s", "atom": "C3", "which_is": "C in SiH3(NMe2) (which has no bond to the surface), bonded to 3 H and N", "atoms_like_it_with_itself": 2, "bond_lengths_ang": {"H": [1.09, 1.09, 1.1], "N": [1.47]}, "height_over_the_clean_face's_outermost_heavy_atom_ang": 1.7, "binding_energy_eV": {"r²SCAN": 291.5, "HSE06": 291.51, "PBEsol": 291.44}, "shifts": [{"from": "free SiH3(NMe2)'s C bonded to 3 H and N", "eV": {"r²SCAN": -0.05, "HSE06": -0.05, "PBEsol": -0.1}, "initial-state_part_in_r²SCAN_eV": 0.67, "final-state_part_in_r²SCAN_eV": -0.72}], "in_r²SCAN": {"bader_charge_without_and_with_the_hole_e": [0.35, -0.76], "species'_gain_of_bader_electrons_with_the_hole": 0.06, "range_of_the_like_atoms'_initial-state_shifts_from_this_one_eV": [0.0, 0.12], "correction_for_the_hole's_images_already_included_eV": 2.26}}], "agreement_of_the_functionals": {"shifts_whose_sign_they_agree_on": 2, "shifts_whose_sign_they_disagree_on": 0, "other_shifts_within_0.1_eV_of_zero_in_one_or_more": 2, "their_mean_span": "0.08 eV, or 14% of the shifts' mean size"}, "clean_face's_top_atoms'_binding_energies_in_r²SCAN_eV": ["Si bonded to 4 O, 1.4 Å deep: 108.74", "Si bonded to 4 O, 1.8 Å deep: 108.64", "Si bonded to 4 O, 2.3 Å deep: 108.73", "Si bonded to 4 O, 2.9 Å deep: 108.63"], "structure": {"about": "In Å, with z along the outward normal. The atoms with lines are numbered, and the rest of the species and the slab's nearest atoms follow.", "cell_ang": [[12.857, 0.0, 0.0], [-2.052, 12.692, 0.0], [0.0, 0.0, 22.0]], "atoms": ["Si1 0.00 0.00 0.00", "N2 1.66 0.56 0.10", "C3 2.69 -0.49 0.03", "H -0.40 -0.76 1.21", "H -0.09 -0.87 -1.19", "H -0.85 1.21 -0.13", "C 1.96 1.55 1.13", "H 2.81 -1.00 0.99", "H 3.66 -0.04 -0.23", "H 2.44 -1.22 -0.73", "H 2.00 1.10 2.13", "H 2.92 2.02 0.92", "H 1.19 2.33 1.13", "H 1.94 1.48 -1.26", "O 2.18 2.03 -2.08", "O 1.79 -2.49 -3.02", "H 5.68 1.20 -1.63", "O -0.80 -2.65 -3.47", "O 2.92 -0.12 -3.51", "O -1.92 0.67 -3.03", "O 6.02 -1.21 -2.01", "O 0.57 0.80 -3.87", "Si 2.83 -1.67 -3.96", "Si 0.53 -3.50 -3.11", "O 0.19 -4.22 -1.68", "H -3.25 -2.01 -1.63", "O 5.85 2.14 -1.63", "O -3.47 -1.08 -1.68", "H 2.19 4.31 -1.65"]}, "run_times": ["the ground state of a slab in VASP, in PBEsol and then r²SCAN and then HSE06, with its answer to a field (125 atoms): 1,073 s on 16 vCPUs (Intel Xeon).", "a core hole of a slab in VASP, in PBEsol and then r²SCAN and then HSE06, 3 runs (125 atoms): 797 to 837 s each on 16 vCPUs (AMD EPYC, Intel Xeon)."]}